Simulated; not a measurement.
{"formula": "Na2WO4", "space_group": "Fd-3m", "property": "dielectric response", "method": {"name": "r²SCAN perturbation theory, at 0 K", "program": "dft", "known_error": "In our tests against measurements, in r²SCAN, electronic permittivities under 5, in transition metals' compounds, were typically 10% off (4 crystals), and static ones under 20 were 4% off (85, mostly measured at room temperature)."}, "notes": ["The indices and the reflectance, at normal incidence, hold well below the gap and above the vibrations, and the polarisability is by Clausius and Mossotti's relation.", "Tensors have x along a and y in the plane of a and b, and a Born tensor is that of the atom at its site's listed position, with a row for each direction of the field.", "The listed frequencies are harmonic, at Γ and transverse, with each degenerate set given once. Stability away from Γ wasn't calculated.", "The values leave out spin–orbit coupling.", "The remaining notes are on the crystal's structure and ground state.", "In a wide-gap oxide of Ti, V, Nb, Ta, Mo or W, the gap in r²SCAN is typically 0 to 15% below the measured edge of absorption, by our tests."], "caution": "The crystal's structure or ground state is in some doubt; see the notes after the results.", "values": {"static_permittivity": 5.64, "electronic_permittivity": 2.73, "ionic_permittivity": 2.91, "refractive_index": 1.65, "principal_refractive_indices": [1.653, 1.653, 1.653], "birefringence": 0.0, "reflectance_below_the_gap": 0.061, "electronic_polarisability_Å3_per_formula_unit": 8.2, "static_permittivity_tensor": [[5.64, 0, 0], [0, 5.64, 0], [0, 0, 5.64]], "electronic_permittivity_tensor": [[2.73, 0, 0], [0, 2.73, 0], [0, 0, 2.73]], "born_charges_e": [{"site": "Na", "mean": 1.23, "tensor": [[1.23, -0.22, -0.22], [-0.22, 1.23, -0.22], [-0.22, -0.22, 1.23]]}, {"site": "W", "mean": 3.33}, {"site": "O", "mean": -1.45, "tensor": [[-1.45, -0.55, -0.55], [-0.55, -1.45, -0.55], [-0.55, -0.55, -1.45]]}], "infrared_active_frequencies_cm-1": [170, 229, 300, 833], "permittivity_that_each_adds": [0.7, 1.04, 0.71, 0.46], "other_optical_frequencies_cm-1": [95, 131, 175, 206, 244, 285, 316, 380, 386, 818, 937, 942], "highest_polar_longitudinal_frequency_cm-1": 905}, "measured": ["The measured highest Raman-active phonon that isn't an LO mode is 925 cm⁻¹, at room temperature, by Raman spectroscopy (Ubaldini et al., Molecules, 2023).", "The measured static permittivity is 5.6, at 13.1 GHz, by microwave dielectric measurement, on a sintered ceramic (Yuan et al., Journal of the American Ceramic Society, 2018).", "The measured refractive index is 1.679, for white light, by immersing grains in oils, on a powder (Swanson et al., NBS Monograph 25, Section 1, 1962).", "A measured frequency includes anharmonicity, which a harmonic one leaves out, and a mode that the measurement doesn't see can lie higher.", "A static permittivity can change greatly with temperature where a phonon is soft.", "An index that is measured with visible or near-infrared light lies above its long-wavelength limit, and the more so the nearer the light is to the gap.", "Measured: highest zone-centre phonon 925 cm⁻¹ (cubic spinel, powder, 300 K, Raman spectroscopy).", "Measured: highest zone-centre phonon 930 cm⁻¹ (cubic spinel, ceramic, Raman spectroscopy).", "Measured: static permittivity 5.6 (ceramic, microwave frequency).", "Measured: static permittivity 5.7 (ceramic, microwave frequency, cold sintered, optimized sintering and heat treatment).", "Measured: static permittivity 5.8 (ceramic, microwave frequency, cold sintered, over 92% dense)."], "structure": {"origin_choice": 2, "cell": {"a": 9.089}, "sites": [["Na", "16c", 0, 0, 0], ["W", "8b", 0.375, 0.375, 0.375], ["O", "32e", 0.2617, 0.2617, 0.2617]], "relaxed_in": "r²SCAN", "starting_structure": "a measured one from the Crystallography Open Database"}, "ground_state": {"method": "r²SCAN", "program": "dft", "energy_above_hull_meV_per_atom": 0, "magnetic_order": "none"}, "notes_on_the_results": {"notes": ["Of the 2.91 that the ions add to the mean permittivity, 1.04 comes from the vibration at 229 cm⁻¹ (kinetic energy 95% Na), 0.71 from that at 300 cm⁻¹ (84% O) and 0.70 from that at 170 cm⁻¹ (80% Na and 16% W). The polar vibrations' mean frequency, weighted by what each adds and taken over inverse squares, is 235 cm⁻¹.", "The lowest optical vibration's kinetic energy is 82% W and 18% O, and the highest one's 100% O.", "The structure's symmetry forbids piezoelectricity.", "The remaining notes are on the crystal's structure and ground state.", "Learned potentials relaxed some other structures of this formula and put them higher, and DFT didn't calculate them, so one may still be lower."]}, "run_times": {"this_property": ["r²SCAN DFPT Γ-point phonons, permittivity and Born charges with their ground state (14 atoms, 4×4×4 k-mesh, further k-points of its own for the field's response): 51 s on 4 vCPUs (Intel Xeon 6975P-C)."]}}